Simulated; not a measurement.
{"formula": "LiSr2Fe2N3", "space_group": "C2/c", "property": "surface energy and band edges", "of": {"face": "(1 1 0)", "termination": "FeN, with Sr at 0.61 Å beneath it as cut"}, "method": {"name": "r²SCAN on a slab, with HSE06 for the band edges that are marked so", "program": "dft", "known_error": "Magnets with a gap are untested, and on ten faces of other crystals ionisation energies were on average 0.8 eV too low in r²SCAN and 0.4 eV off in HSE06, and up to 1.7 and 1.1 too low."}, "notes": ["The slab was started in the crystal's magnetic order, and no other was tried at the face.", "The band edges are the crystal's own, and leave out the face's states in the gap.", "The moments are sizes, for each element's outermost atoms, however deep those lie. Each is within a sphere whose radius is about 0.4 of its atom's shortest bond, so a change in that bond at the face changes the value by that alone.", "The cut breaks 9.3 Sr–N (2.66 to 2.76 Å), 4.6 Fe–N (1.92 Å) and 2.3 Fe–Fe (2.41 Å) bonds per nm², for the two new faces together.", "The slab's atoms weren't shaken in DFT, so any distortion that orders the orbitals at the face may have been missed. In our tests with a U on six faces whose ions have a choice of orbitals, shaking lowered two surface energies, by 12 and 23%.", "The slab is bare and stoichiometric. A learned potential (PET-OMat) chose its cut and starting positions, from which r²SCAN relaxed it, with its middle held. A reconstruction may have been missed.", "The remaining notes are on the crystal's structure and ground state.", "r²SCAN can choose the wrong magnetic order, or give one to a crystal that really has none."], "caution": "Some of these results are doubtful; see the notes after them.", "values": {"surface_energy_J_per_m2": 1.06, "ionisation_energy_eV": 2.88, "electron_affinity_eV": 2.2, "ionisation_energy_hse06_eV": 3.05, "electron_affinity_hse06_eV": 1.6, "gap_at_face_eV": 0.52, "empty_surface_states_below_conduction_bottom_eV": 0.16, "tensile_surface_stress_averaged_over_directions_N_per_m": 0.1, "outer_atoms_move_out_from_slab_middle_A": {"N": -0.28, "Fe": -0.25}, "moment_within_spheres_of_topmost_atoms_μB": {"Fe": 2.59}, "their_moment_within_spheres_in_the_crystal_μB": {"Fe": 2.44}}, "structure": {"cell": {"a": 6.56, "b": 11.387, "c": 6.558, "beta": 93.45}, "sites": [["Li", "4e", 0, 0.1855, 0.25], ["Sr", "8f", 0.2452, 0.0664, 0.901], ["Fe", "8f", 0.1305, 0.2956, 0.6076], ["N", "4e", 0, 0.5878, 0.25], ["N", "8f", 0.1375, 0.1389, 0.5152]], "relaxed_in": "r²SCAN", "starting_structure": "a calculated one from the Materials Project", "slab": {"atoms": 48, "thickness_A": 17.0, "surface_cell": {"a": 6.57, "b": 6.56, "gamma": 91.7}}}, "ground_state": {"method": "r²SCAN", "program": "dft", "energy_above_hull_meV_per_atom": 0, "magnetic_order": "antiferromagnetic"}, "notes_on_the_results": {"notes": ["Those differ slightly, which adds to the error of any difference between the runs, and can by itself fail a check.", "HSE06 changes the step in potential across the face by 0.4 eV, far more than usual, so its band edges are less sure.", "Another cut of this face gives 1.12 J/m².", "The remaining notes are on the crystal's structure and ground state.", "Without a U, the gap in r²SCAN of a compound with moments on an open d shell can be several times too narrow."]}, "run_times": {"this_property": ["The learned potential PET-OMat, first guess at the structure, which DFT may not use (16 atoms): 8 s on 4 vCPUs (Intel Xeon).", "The learned potential PET-OMat, screening and relaxations of candidate slabs, 4 runs: from 70 s (at most 96 atoms, 1 face) to 3.8 min (at most 96 atoms, 14 faces) on 16 vCPUs, summing to 8.9 min.", "r²SCAN relaxation in a fixed cell, 9 runs (spin-polarised, cell with vacuum): from 62 s (48 atoms, 16 k-points, 5 steps) to 5.8 min (80 atoms, 24 k-points, 4 steps) on 16 vCPUs (AMD EPYC), summing to 18 min.", "r²SCAN single point, 10 runs (spin-polarised): from 16 s (32 atoms, 9 k-points, cell with vacuum) to 10 min (80 atoms, 54 k-points, cell with vacuum) on 16 vCPUs, summing to 23 min.", "r²SCAN single point (16 atoms, 864 k-points, spin-polarised): 7 s on one H100 GPU.", "r²SCAN single point (16 atoms, 150 k-points, spin-polarised): 93 s on 4 vCPUs (Intel Xeon).", "HSE06 single point with band energies (16 atoms, 32 k-points, bands at 4 k-points, spin-polarised): 54 s on 16 vCPUs (AMD EPYC).", "r²SCAN single point with band energies (16 atoms, 32 k-points, bands at 1 k-point, spin-polarised): 29 s on 4 vCPUs (Intel Xeon).", "r²SCAN single point with band energies, 3 runs (spin-polarised): from 14 s (16 atoms, 90 k-points, bands at 1 k-point) to 2.3 min (48 atoms, 25 k-points, bands at 20 k-points, cell with vacuum) on 16 vCPUs (AMD EPYC), summing to 4.7 min.", "HSE06 single point, 4 runs (spin-polarised, cell with vacuum): from 95 s (32 atoms, 9 k-points) to 9.5 min (48 atoms, 12 k-points) on 16 vCPUs (AMD EPYC), summing to 15 min.", "r²SCAN single point, 3 runs (spin-polarised, cell with vacuum): from 40 s (32 atoms, 9 k-points) to 5.3 min (48 atoms, 25 k-points) on 16 vCPUs (AMD EPYC), summing to 8.5 min.", "r²SCAN single point with band energies (48 atoms, 25 k-points, bands at 20 k-points, spin-polarised, cell with vacuum): 7.5 min on 16 vCPUs (AMD EPYC).", "Together these used 23 vCPU-hours and 7 s of an H100.", "These runs were for 4 cuts of its faces together."]}}